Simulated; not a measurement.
{"formula": "Li6I5Br", "space_group": "C2/m", "property": "refractive index and optical absorption", "method": {"name": "r²SCAN+rVV10 by independent particles, moved to HSE06's gap, without excitons, local fields, phonons or spin–orbit coupling", "program": "dft", "known_error": "In our tests on 54 crystals with direct gaps over 1.2 eV, it missed the refractive index measured below the gap by 3% on average, while Abbe numbers were about a quarter too high, and absorption near the edge was often only half the measured."}, "notes": ["If p, d or f levels of I form a band edge, spin–orbit coupling mixes them, which can shrink the spread between polarisations.", "The onsets rest on HSE06's gap, which is too narrow in such halides, and leave out excitons, which lower a real edge and so take back part of that error. In our tests on five, that gap lay from 1.5 eV under the measured edge of absorption to 0.3 above it.", "The remaining notes are on the crystal's structure and ground state.", "The gap of a halide in r²SCAN+rVV10 is typically 25 to 35% too narrow, by our tests.", "With spin–orbit coupling a gap in r²SCAN+rVV10 is usually too narrow, so it needn't be nearer the real one than the gap without."], "caution": "Some of these results are doubtful; see the notes after them.", "structure": {"cell": {"a": 7.213, "b": 12.496, "c": 7.205, "beta": 109.45}, "sites": [["Li", "4i", 0.2641, 0, 0.7433], ["Li", "8j", 0.2389, 0.3418, 0.7426], ["I", "2a", 0, 0, 0], ["I", "4g", 0, 0.334, 0], ["I", "4h", 0, 0.1671, 0.5], ["Br", "2d", 0, 0.5, 0.5]], "relaxed_in": "r²SCAN+rVV10", "starting_structure": "a calculated one from the Alexandria database"}, "values": {"refractive_index_at_long_wavelengths": 1.99, "electronic_permittivity": 3.97, "refractive_index_at_589_nm": 2.05, "birefringence_at_long_wavelengths": 0.001, "birefringence_at_589_nm": 0.001, "abbe_number": 26, "onset_of_direct_absorption_at_1_per_μm_eV": 5.41, "onset_above_band_gap_eV": 0.27, "onset_of_direct_absorption_at_10_per_μm_eV": 5.85, "direct_absorption_at_589_nm_per_μm": 0, "efficiency_of_an_ideal_solar_cell_0.5_μm_thick_by_direct_absorption_percent": 0.0}, "ground_state": {"method": "r²SCAN+rVV10", "program": "dft", "energy_above_hull_meV_per_atom": 9, "magnetic_order": "none"}, "notes_on_the_results": {"notes": ["Every transition is moved up by 0.29 eV, which makes the least direct gap 5.17 eV, as in HSE06. The band gap in HSE06 is 5.14 eV, and without phonons nothing is absorbed between the two.", "The transition across r²SCAN+rVV10's least direct gap, at Γ, is allowed: its Kane energy 2|p|²/m is 1.01 eV, as a mean over polarisations. That is summed over the 2 transitions within about 0.03 eV of the lowest. Another strong transition lies only 0.07 eV higher, and isn't counted.", "Some polarisation reaches 1 per μm at 5.29 eV, and at 5.63 eV all of them do, a spread of 0.33 eV. The first polarisation lies perpendicular to the ab plane and the last along b, 90° apart.", "Up to 12 eV, the mean ε₂, smoothed by 0.1 eV, has a peak of 13 at 7.0 eV.", "Spin–orbit coupling, which is left out, narrows the least direct gap by 0.37 eV, and may move the onsets by as much."]}, "run_times": {"this_property": ["HSE06 single point with band energies (12 atoms, 3×3×3 k-mesh, bands at 6 k-points): 36 s on 16 vCPUs (Intel Xeon).", "r²SCAN+rVV10 single point with independent-particle optics (12 atoms, 4×4×4 k-mesh, 111 bands, k·p interpolation between the k-points): 1.9 min on 4 vCPUs (Intel Xeon).", "r²SCAN+rVV10 single point with independent-particle optics (12 atoms, 4×4×4 k-mesh, 1 k-point for the optics, 32 empty bands): 41 s on 4 vCPUs (Intel Xeon).", "Together these used 20 vCPU-minutes."]}}